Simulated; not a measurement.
{"formula": "Y5Al2Te", "space_group": "I4/mcm", "property": "magnetic moments under pressure", "method": {"name": "r²SCAN, from cells of slightly less and more volume with the shape and atoms relaxed, at 0 K", "program": "dft", "known_error": "In our tests of r²SCAN on three strongly magnetic metals, the net moment's fall with pressure was within 12% of the measured one in two of them, but three times too small in YFe₂, and in 29 crystals whose d ln m/d ln V was 1 or more, another meta-GGA found no magnetic order in half, and typically differed by a factor of two in the rest."}, "notes": ["The values leave out spin–orbit coupling.", "The remaining notes are on the crystal's structure and ground state.", "r²SCAN can give a metal moments that are too large, or that the real one lacks, and can choose the wrong order."], "values": {"log_moment_slope_with_log_volume": 1.13, "hydrostatic_bulk_modulus_GPa": 53.6}, "structure": {"cell": {"a": 7.925, "c": 13.891}, "sites": [["Y", "4c", 0, 0, 0], ["Y", "16l", 0.1628, 0.6628, 0.1459], ["Al", "8h", 0.3734, 0.8734, 0], ["Te", "4a", 0, 0, 0.25]], "relaxed_in": "r²SCAN", "starting_structure": "a calculated one from the Alexandria database"}, "ground_state": {"method": "r²SCAN", "program": "dft", "energy_above_hull_meV_per_atom": 44, "magnetic_order": "ferromagnetic"}, "notes_on_the_results": {"notes": ["With 2% less and more volume (steps of 0.02 in ln V), and the shape and atoms relaxed, in the same magnetic order, the pressure changes by +1.14 and −1.01 GPa, which is a bulk modulus of 53.6 GPa. Each 1% of volume changes a by 0.15% and c by 0.71%.", "The integral of the spin density's size, which is 0.41 μB per atom, changes by −2.12% when squeezed and by +2.40% when stretched, so d ln m/d ln V is 1.13. The net moment changes by −0.023 and +0.029 μB per formula unit."]}, "run_times": {"this_property": ["r²SCAN relaxation in a fixed cell, 7 runs (16 atoms, 200 k-points, spin-polarised): from 20 s (2 steps) to 55 s (3 steps) on 16 vCPUs, summing to 5.2 min."]}}